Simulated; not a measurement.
{"formula": "In3GaN4", "space_group": "Cm", "property": "band gap's change with temperature", "method": {"name": "the non-adiabatic theory of Allen, Heine and Cardona, with r²SCAN's electrons and harmonic phonons from displaced atoms in a supercell, and a learned potential's thermal expansion", "program": "VASP 6.6.1, with our DFT code for the Born charges, the electronic permittivity and the expansion's effect on the gap; UPET 0.3.1 for the learned potentials; phonopy 4.13.0 to test the phonons; and our own scripts for the force constants, the longest polar waves, Fröhlich's estimate and the expansion", "known_error": "In our tests on tetrahedral group IV, III–V and II–VI semiconductors, 12 slopes near 300 K were typically 12% off measurement, mostly too gentle, and 15 zero-point shifts 40% off (most against the values in Miglio et al., arXiv:2011.12765), mostly too large in size, but other crystals may err far more: in LiH the method missed nearly all of the gap's measured fall from 0 to 300 K."}, "notes": ["Each shift, and each change of the cell, is from the static crystal, whose atoms are at rest. A band edge's shift is positive upward in energy. The edges' wave vectors are the ground state's, and a real or warm crystal may order its valleys otherwise. Excitons, spin–orbit coupling and the phonons' anharmonicity are left out.", "The thermal expansion is by the quasi-harmonic approximation to first order, in the learned potential PET-OMAD, on a structure that the potential relaxed and DFT didn't. Its strains are put on the cell that is given, and DFT gives their effect on the gap.", "Such potentials' expansions are typically 10 to 20% off measurement, and sometimes far more, and they often err on which axis expands more.", "The phonons were calculated in one supercell, of 96 atoms and with one wave vector for its electrons, and interpolated to a mesh of 22×22×12, with a correction for longer polar waves.", "The interpolation has the atoms' dipoles but not their quadrupoles, which overstates the piezoelectric coupling to sound, and can steepen the gap's fall by a few hundredths of a meV/K.", "Fröhlich's binding, αħω, is what the field of the polar phonons alone would give a carrier at its band edge, and is only for comparison. Its mass is the square of the mean of √m over directions and over the edge's bands, a polar phonon's energy from the edge.", "The gap at 300 K is the ground state's gap plus the shift, so it has that gap's error."], "caution": "Some of these results are doubtful; see the notes after them.", "structure": {"cell": {"a": 12.681, "b": 3.449, "c": 5.992, "beta": 117.93}, "sites": [["In", "2a", 0, 0, 0], ["In", "2a", 0.2441, 0, 0.9068], ["In", "2a", 0.4888, 0, 0.4893], ["Ga", "2a", 0.7457, 0, 0.4176], ["N", "2a", 0.1947, 0, 0.2137], ["N", "2a", 0.4337, 0, 0.0975], ["N", "2a", 0.6827, 0, 0.6624], ["N", "2a", 0.9213, 0, 0.5933]], "relaxed_in": "r²SCAN", "starting_structure": "an ordered model of a disordered alloy, made by putting other elements into a structure from the Materials Project or the Crystallography Open Database and relaxing it with the learned potential PET-OMat"}, "values": {"slope_at_300_K_meV_per_K": -0.23, "zero_point_shift_meV": -110, "shift_at_300_K_meV": -150, "change_from_0_to_300_K_meV": -40, "band_gap_at_300_K_in_r²SCAN_eV": 0.18, "by_vibrations_at_a_fixed_lattice": {"slope_at_300_K_meV_per_K": -0.19, "zero_point_shift_meV": -88, "shift_at_300_K_meV": -123}, "by_thermal_expansion": {"slope_at_300_K_meV_per_K": -0.04, "zero_point_shift_meV": -23, "shift_at_300_K_meV": -28}, "valence_edge_at_a_fixed_lattice": {"at": "Γ", "slope_at_300_K_meV_per_K": 0.12, "zero_point_shift_meV": 60, "shift_at_300_K_meV": 84}, "conduction_edge_at_a_fixed_lattice": {"at": "Γ", "slope_at_300_K_meV_per_K": -0.06, "zero_point_shift_meV": -28, "shift_at_300_K_meV": -39}, "frohlich_coupling": {"hole": 0.71, "electron": 0.15}, "frohlich_binding_meV": {"hole": 52, "electron": 11}, "frohlich_mass_m_e": {"hole": 1.2, "electron": 0.056}, "mean_electronic_permittivity": 8.2, "mean_static_permittivity": 13.4, "mean_polar_phonon_meV": 74, "mean_phonon_meV": 44, "rms_displacement_along_one_axis_pm": {"N": {"0 K": 5.2, "300 K": 7.3}, "Ga": {"0 K": 3.7, "300 K": 6.7}, "In": {"0 K": 3.4, "300 K": 7.0}}, "volume_change_in_a_learned_potential_percent": {"0 K": 0.67, "300 K": 0.85}, "axes_change_at_300_K_in_a_learned_potential_percent": {"a": 0.15, "b": 0.3, "c": 0.36}}, "ground_state": {"method": "r²SCAN", "program": "our DFT code", "energy_above_hull_meV_per_atom": 47, "band_gap_eV": 0.33, "magnetic_order": "none"}, "notes_on_the_results": {"notes": ["A second learned potential, PET-MAD, gives its own expansion, likewise of a structure that it relaxed, which moves the gap by −21 meV at 0 K and −26 meV at 300 K, with a slope of −0.038 meV/K.", "Halving that mesh moves the shifts at 0 and 300 K by 13 and 11 meV, and the slope by 0.01 meV/K.", "The gap is narrower than any on which the supercell's one wave vector has been tested, so that may screen the vibrations wrongly.", "In VASP's runs for the vibrations, the gap between the wave vectors of the ground state's edges is 0.34 eV before any shift.", "The remaining notes are on the crystal's structure and ground state.", "Another structure of this formula, one from the Materials Project in space group P6_3mc, lies 26 meV per atom below the crystal.", "In r²SCAN, a gap as narrow as this crystal's is often half the real one, or less."]}, "run_times": {"this_property": ["Our DFT code, r²SCAN single point, 8 runs (8 atoms, 384 k-points): 14 to 23 s each on 4 vCPUs (AMD EPYC), summing to 2.5 min.", "Our DFT code, r²SCAN DFPT permittivity and Born charges with their ground state (8 atoms, 384 k-points, 384-point k-mesh for the density and further k-points of its own for the field's response): 45 s on 16 vCPUs (AMD EPYC).", "The learned potential PET-OMAD, relaxation, and quasi-harmonic phonons in supercells (8-atom unit cell): 58 s on 4 vCPUs (AMD EPYC).", "Our DFT code, r²SCAN single point with band energies, 7 runs (8 atoms, bands at 66 k-points): from 11 s to 23 s (both of those: 200 k-points) on 4 vCPUs (AMD EPYC), summing to 1.9 min.", "The learned potential PET-MAD, relaxation, and quasi-harmonic phonons in supercells (8-atom unit cell): 93 s on 4 vCPUs (Intel Xeon)."]}}